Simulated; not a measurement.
{"formula": "Sr2TiO4", "space_group": "I4/mmm", "property": "relaxed structure and ground state", "method": {"name": "r²SCANh", "program": "dft", "in_general": "The crystal is relaxed with density functional theory in a plane-wave PAW code, using r²SCANh, a hybrid of r²SCAN with a tenth of exact exchange, with spin. DFT starts from a learned potential's guess (PET-MAD or PET-OMat) where that lies near the starting structure, and from the starting structure too where the guess goes far. A few collinear magnetic orders are tried wherever a moment survives, and the relaxation keeps the starting symmetry unless such an order lowers it. All this is at 0 K, for perfectly ordered crystals, without zero-point energy, spin–orbit coupling, a Hubbard U or long-range dispersion forces. Here r²SCAN relaxes each crystal first and searches its magnetic orders. r²SCANh then relaxes it again on a coarser k-mesh, and its energy is corrected to the usual mesh by the change that r²SCAN shows between the two. That leaves an error of about 2 meV per atom in an insulator, and up to 20 in a metal. Where both functionals give a crystal no moments and a gap of over 0.15 eV, and r²SCAN shows that the coarser mesh displaces its structure, that is corrected in the same way."}, "structure": {"cell": {"a": 3.879, "c": 12.56}, "sites": [["Sr", "4e", 0, 0, 0.3547], ["Ti", "2a", 0, 0, 0], ["O", "4c", 0, 0.5, 0], ["O", "4e", 0, 0, 0.1576]], "relaxed_in": "r²SCANh", "starting_structure": "a measured one from the Crystallography Open Database", "before_relaxation": {"space_group": "I4/mmm", "cell": {"a": 3.884, "c": 12.6}, "sites": [["Sr", "4e", 0, 0, 0.355], ["Ti", "2a", 0, 0, 0], ["O", "4c", 0, 0.5, 0], ["O", "4e", 0, 0, 0.152]]}}, "values": {"volume_Å3_per_atom": 13.5, "density_g_per_cm3": 5.05, "band_gap_eV": 3.29, "least_direct_gap_eV": 3.46, "magnetic_order": "none"}, "measured": ["Measured at an unlisted temperature: a = 3.884 Å and c = 12.600 Å (Miwa et al., Journal of the European Ceramic Society, 2007; COD 1517788). The relaxed volume is 0.6% smaller. In the measured cell, the relaxed fractional coordinates put every atom within 0.08 Å of its measured place."], "notes_on_the_results": {"notes": ["Relaxed Sr₂TiO₄: space group I4/mmm, 7 atoms in the primitive cell, 13.50 Å³ per atom, 5.05 g/cm³", "Neighbours: Sr has 9 O (1 at 2.48, 4 at 2.66 and 4 at 2.75 Å). Ti has 6 O (4 at 1.94 and 2 at 1.98 Å) [TiO₆ octahedron]. O1 has 2 Ti at 1.94 Å (180° apart) and 4 Sr at 2.66 Å. O2 has 1 Ti at 1.98 Å and 5 Sr (1 at 2.48 and 4 at 2.75 Å). The shortest Sr–Ti distance is 3.29 Å, Sr–Sr 3.65 Å and Ti–Ti 3.88 Å.", "Formation energy: −3.363 eV per atom, from fcc Sr (space group Fm-3m, ferromagnetic in the lowest state that our search found in r²SCANh, unlike the real metal; the moments lower it by about 15 meV per atom), hcp Ti (space group P6_3/mmc) and O₂ molecules.", "Magnetism: no moments.", "r²SCAN had relaxed the crystal to 13.59 Å³ per atom.", "Band gap (r²SCANh): 3.29 eV, indirect, from the zone-boundary point k = (0.5, 0.5, 0) to Γ. The least direct gap is 3.46 eV, at Γ. On this structure r²SCAN's gap is 2.46 eV, and its least direct gap is 2.62 eV. Here k is in the reciprocal axes of the conventional cell."]}, "run_times": {"this_calculation": ["r²SCAN single point, 4 runs (7 atoms): from 3 s to 18 s (both of those: 400 k-points) on 4 vCPUs (Intel Xeon), summing to 35 s.", "r²SCAN relaxation (7 atoms, 100 k-points, 5 steps): 25 s on 4 vCPUs (Intel Xeon).", "r²SCANh relaxation (7 atoms, 75 k-points, 5 steps): 25 s on 16 vCPUs (Intel Xeon).", "r²SCAN single point with band energies, 2 runs (7 atoms, 100 k-points): 2 s (bands at 7 k-points) and 3 s (bands at 65 k-points) on 4 vCPUs (AMD EPYC).", "r²SCANh single point with band energies (7 atoms, 147 k-points, bands at 4 k-points): 2.1 min on 16 vCPUs (Intel Xeon).", "Together these used 45 vCPU-minutes."]}}